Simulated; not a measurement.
{"formula": "Y2IrCuGa4", "space_group": "Amm2", "property": "optical response and colour of a metal", "method": {"name": "r²SCAN", "program": "dft", "known_error": "In our tests on 21 metals, its reflectance near 633 nm missed the measured one by 4 percentage points in the median, but by 19 to 28 in copper, TiN and AuAl₂, and in an earlier test by 38 in VN."}, "notes": ["The spectrum is that of independent particles, without local fields or spin–orbit coupling. The free electrons' damping isn't calculated, but taken as 0.1 eV. The transitions between bands are smeared by 0.1 eV, and their lifetimes, which would smooth peaks and dips, are left out.", "A reflectance is a flat surface's at normal incidence, and the colour is that of its mirror reflection in daylight. They and ε are means over polarisations. The film is free-standing and has that mean ε, and the sunlight is AM1.5G. The sphere is far smaller than the wavelength, and a value for a range is a mean over photon energy.", "The lowest plasmon is taken as the first energy at which ε₁ rises through zero with an ε₂ under 2, or under 5 if that zero is sharp. The strongest peak of energy loss can lie far higher. Over 8 eV ε₁ often grazes zero, so the plasmon can be many eV wide, and another zero could have counted. Its energy hasn't been tested against measurement."], "structure": {"cell": {"a": 6.662, "b": 4.224, "c": 10.175}, "sites": [["Y", "2a", 0, 0, 0], ["Y", "2b", 0.5, 0, 0.1577], ["Ir", "2a", 0, 0, 0.2855], ["Cu", "2b", 0.5, 0, 0.8718], ["Ga", "4c", 0.1989, 0, 0.7165], ["Ga", "4c", 0.3085, 0, 0.4432]], "relaxed_in": "r²SCAN", "starting_structure": "a calculated one from the Open Quantum Materials Database"}, "values": {"unscreened_plasma_energy_of_free_electrons_eV": 3.74, "least_unscreened_plasma_energy_over_polarisations_eV": 2.72, "polarisation_of_plasmon_and_onset": "along b", "lowest_plasmon_eV": 14.65, "interband_onset_eV": null, "reflectance_percent": {"450 nm": 46, "550 nm": 52, "633 nm": 53, "650 nm": 54}, "permittivity_at_633_nm": {"ε1": 1.8, "ε2": 21}, "interband_ε2": {"0.5 eV": 43, "0.75 eV": 29, "1 eV": 25, "1.25 eV": 28, "1.5 eV": 23, "2 eV": 21, "3 eV": 15, "5 eV": 10}, "colour_CIELAB": {"L*": 77, "a*": -1, "b*": 6, "C*": 6}, "sunlight_absorbed_by_an_opaque_piece_percent": 46, "daylight_through_a_10_nm_film_percent": 24, "width_of_hyperbolic_range_eV": 0.0, "absorption_of_a_small_sphere_in_water_um2_per_um3": {"400 to 700 nm": 15, "700 to 1350 nm": 5.3}, "mean_interband_ε2_from_800_to_2500_nm": 28}, "ground_state": {"method": "r²SCAN", "program": "dft", "energy_above_hull_meV_per_atom": 4, "magnetic_order": "none"}, "notes_on_the_results": {"notes": ["The free electrons' plasma energy is 3.74 eV (2.7 along a, 4.8 along b and 3.3 along c). The plasmon is given for light polarised along b, where the crystal conducts best. That polarisation's ε₁ first rises through zero at 1.44 eV, but with an ε₂ of 16 that is too damped to count as a plasmon. The lowest zero that is sharp, or has little loss, is the plasmon at 14.65 eV.", "For light polarised along b, the ε₂ of the transitions between bands is already over 1 at 0.3 eV, the lowest energy that is looked at, so no onset is given. A clear window, in which it stays under 1 just above the plasmon, is looked for only where the plasmon lies under 5 eV.", "At 633 nm, by axis, ε is 3.1 + 26i along a, −1.1 + 18i along b and 3.5 + 19i along c. Depending on the polarisation, it reflects 56% along a, 53% along b and 50% along c, a contrast of 6 points.", "The absorption of a small sphere of it in water has no strong, clear peak between 0.5 and 5 eV, but rises to 56 μm² per μm³ by 5 eV. The sphere's plasmon needs ε₁ near −3.5 and a small ε₂.", "From 3.04 eV to 4.91 eV, ε₁ is negative for one polarisation and positive for another, and that is the widest of several such stretches. But to count as hyperbolic it has to be larger in size than ε₂ in both, and no such range is 0.05 eV wide. Within that stretch it comes nearest at 4.37 eV, where ε is −2.8 + 12i along a, 3.9 + 12i along b and −3.1 + 9.8i along c."]}, "run_times": {"this_property": ["r²SCAN single point with independent-particle optics (8 atoms, 480 k-points, 240-point k-mesh for the optics, 114 bands, k·p interpolation between the k-points): 1.9 min on 4 vCPUs (AMD EPYC)."]}}